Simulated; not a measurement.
{"formula": "AcSCl", "space_group": "P2_1/c", "property": "band gap under pressure", "method": {"name": "r²SCAN+rVV10, from cells of slightly less and more volume with the shape and atoms relaxed, at 0 K", "program": "dft", "known_error": "In our tests of r²SCAN on nine mostly stiff crystals without moments, the gap's dE/d ln V was on average 1.0 eV from the measured one and its dE/dP 7 meV per GPa, though a soft crystal's error per GPa can be many times that."}, "notes": ["The slopes leave out spin–orbit coupling, which can change them.", "The remaining notes are on the crystal's structure and ground state.", "The gap in r²SCAN+rVV10 is typically 20 to 30% too narrow, by our tests."], "caution": "The crystal's structure or ground state is in some doubt; see the notes after the results.", "values": {"gap_slope_with_pressure_meV_per_GPa": null, "gap_slope_with_log_volume_eV": null, "least_direct_gap_slope_with_log_volume_eV": null, "hydrostatic_bulk_modulus_GPa": null}, "structure": {"cell": {"a": 7.297, "b": 7.153, "c": 7.351, "beta": 101.17}, "sites": [["Ac", "4e", 0.1967, 0.0352, 0.2896], ["S", "4e", 0.0461, 0.7511, 0.0106], ["Cl", "4e", 0.4587, 0.2133, 0.6219]], "relaxed_in": "r²SCAN+rVV10", "starting_structure": "a guess, made by putting other elements into another crystal's structure, and relaxing or resizing it with learned potentials"}, "ground_state": {"method": "r²SCAN+rVV10", "program": "dft", "energy_above_hull_meV_per_atom": 21, "band_gap_eV": 3.78, "band_gap_with_spin_orbit_eV": 3.77, "magnetic_order": "none"}, "notes_on_the_results": {"notes": ["Under pressure the structure rearranges, with atoms moving by up to 0.19 Å, so the numbers that follow may be far off, and don't count as results. With 2% less and more volume (steps of 0.02 in ln V), and the shape and atoms relaxed, the pressure changes by +0.69 and −0.72 GPa, which is a bulk modulus of 35.2 GPa. Each 1% of volume changes a by 0.36%, b by 0.44% and c by 0.22%, and the angles too. The r²SCAN+rVV10 gap changes by −39 meV when squeezed and by +41 meV when stretched, so dE/d ln V is 1.99 eV and dE/dP is −56.7 meV per GPa. The least direct gap changes by −9 meV when squeezed and by +34 meV when stretched. Those make no single slope. The squeezed side alone gives a dE/d ln V of 0.47 eV and the stretched side 1.70, and neither counts as a result.", "The remaining notes are on the crystal's structure and ground state.", "Started from a learned potential's guess instead, DFT relaxes the crystal into another form, with space group P4/nmm and 29.52 Å³ per atom, which is 8 meV per atom lower.", "Another structure of this formula, one from our own calculations in space group R-3m, lies 21 meV per atom below the crystal."]}, "run_times": {"this_property": ["r²SCAN+rVV10 relaxation in a fixed cell, 9 runs (12 atoms, 96 k-points): from 60 s (7 steps) to 2.7 min (5 steps) on 16 vCPUs, summing to 17 min.", "r²SCAN+rVV10 single point with band energies, 3 runs (12 atoms, bands at 38 k-points): from 17 s (24 k-points) to 22 s (30 k-points) on 16 vCPUs (Intel Xeon), summing to 59 s.", "Together these used 4.8 vCPU-hours."]}}